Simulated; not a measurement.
{"formula": "NiPd3Se8", "space_group": "C2/m", "property": "Bader charges", "method": {"name": "r²SCAN+rVV10, with Bader's analysis of the density", "program": "our DFT code", "known_error": "In our tests on over 100 crystals, our DFT code's and VASP's mean charges of an element differed by 0.01 e in the median, and by about 0.3 e at most, in perchlorates, where our DFT code's match a calculation with all the electrons."}, "notes": ["Sites are numbered by element in the order of the structure's list, and are given only where an element's atoms differ by 0.05 e or more.", "A Bader charge is not an oxidation state: in a salt it's usually smaller, and in an alloy it also counts how the atoms share the space.", "Our own script averages the atoms' charges, and gives any maximum of the density on a bond between two like atoms of a non-metal or metalloid to those atoms.", "Electrons between the atoms, as in an electride, count as an atom's unless the density has a maximum there."], "values": {"mean_charges_e": {"Ni": 0.49, "Pd": 0.27, "Se": -0.16}, "charges_of_unlike_sites_e": {"Se1": -0.13, "Se2": -0.19, "Se3": -0.17}, "mean_basin_volumes_Å3": {"Ni": 10.7, "Pd": 15.8, "Se": 21.9}}, "structure": {"cell": {"a": 9.824, "b": 7.406, "c": 8.073, "beta": 127.48}, "sites": [["Ni", "2a", 0, 0, 0], ["Pd", "2b", 0, 0.5, 0], ["Pd", "4f", 0.25, 0.25, 0.5], ["Se", "4i", 0.1994, 0, 0.6671], ["Se", "4i", 0.2886, 0, 0.3199], ["Se", "8j", 0.049, 0.2399, 0.8406]], "relaxed_in": "r²SCAN+rVV10", "starting_structure": "a calculated one from the Alexandria database"}, "ground_state": {"method": "r²SCAN+rVV10", "program": "our DFT code", "energy_above_hull_meV_per_atom": 7, "magnetic_order": "none"}, "run_times": {"this_property": ["Our DFT code, r²SCAN+rVV10 single point with Bader charges (12 atoms, 384 k-points): 27 s on 16 vCPUs (AMD EPYC)."]}}